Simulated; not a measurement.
{"formula": "Dy2Ni3B6", "space_group": "Cmmm", "property": "surface energy and work function", "of": {"face": "(0 1 0)", "terminations": ["half a plane of Dy, with Dy at 0.43 Å beneath it as cut", "half a plane of Dy, with 2 B at 0.65 Å beneath it as cut"]}, "method": {"name": "r²SCAN on a slab", "program": "our DFT code", "known_error": "In our r²SCAN tests on four faces of Fe and Ni, work functions were 0.25 to 1.0 eV too low, and Fe's mean surface energy matched measurement; other magnets' are untested."}, "notes": ["The slab was started in the crystal's magnetic order, and no other was tried at the face.", "The surface stress is rough: in our test on one face of a metal, it went from 0.8 to 1.9 N/m with the mesh and the thickness.", "The cut leaves half of one plane on each side, and a face that ends in a whole plane can have very different values.", "The cut breaks 37.6 Dy–B (2.72 to 2.75 Å), 26.3 Dy–Ni (2.86 to 2.94 Å), 7.5 B–B (1.76 Å) and 3.8 Dy–Dy (3.46 Å) bonds per nm², for the two new faces together.", "The slab's two sides differ, so its energy and stress are their means, and any pair of numbers is in the order of the terminations.", "The slab is bare and stoichiometric. A learned potential (PET-OMat) chose its cut and starting positions, from which r²SCAN relaxed it, with its middle held. A reconstruction may have been missed, and no other thickness was tried.", "The remaining notes are on the crystal's structure and ground state.", "Dy is calculated as trivalent, with its 4f electrons held in the core, so their moment and levels are left out. Its PAW file is pslibrary's, regenerated with an added f projector that was set by agreement with VASP."], "caution": "The crystal's structure or ground state is in some doubt; see the notes after the results.", "values": {"mean_surface_energy_J_per_m2": 2.7, "work_function_eV": [2.94, 2.69], "mean_tensile_surface_stress_averaged_over_directions_N_per_m": -0.9, "outer_atoms_move_out_from_slab_middle_A": [{"Dy": -0.14}, {"Dy": -0.29}]}, "structure": {"cell": {"a": 7.694, "b": 8.627, "c": 3.455}, "sites": [["Dy", "4i", 0, 0.2249, 0], ["Ni", "2c", 0.5, 0, 0.5], ["Ni", "4g", 0.2736, 0, 0], ["B", "4h", 0.1133, 0, 0.5], ["B", "8q", 0.2344, 0.3508, 0.5]], "relaxed_in": "r²SCAN", "starting_structure": "a calculated one from the Materials Project", "slab": {"atoms": 66, "thickness_A": 12.9, "surface_cell": {"a": 6.91, "b": 7.69, "gamma": 90.0}}}, "ground_state": {"method": "r²SCAN", "program": "our DFT code", "energy_above_hull_meV_per_atom": 4, "magnetic_order_without_4f_moments": "ferromagnetic", "kind_of_order_is_decided_in_this_method": false}, "notes_on_the_results": {"notes": ["Another cut of this face gives 2.58 J/m², as the mean of its two sides.", "The remaining notes are on the crystal's structure and ground state.", "The magnetic order is undecided, since the lowest states are too close to rank with confidence. DFT often gives a metal weak moments, outside its 4f shells, that the real one lacks, so this one's may not be real. In the real crystal, ordered 4f spins can induce such weak moments, and set their order."]}, "run_times": {"this_property": ["The learned potential PET-OMat, first guess at the structure, which DFT may not use (11 atoms): 9 s on 4 vCPUs (AMD EPYC).", "The learned potential PET-OMat, screening and relaxations of candidate slabs, 3 runs (at most 96 atoms): from 61 s (1 face) to 4.8 min (13 faces) on 16 vCPUs (AMD EPYC), summing to 6.9 min.", "Our DFT code, r²SCAN relaxation in a fixed cell, 5 runs (spin-polarised, cell with vacuum): from 71 s (22 atoms, 77 k-points, 7 steps) to 4.1 min (66 atoms, 30 k-points, 6 steps) on 16 vCPUs (Intel Xeon), summing to 13 min.", "Our DFT code, r²SCAN single point, 9 runs: from 43 s (11 atoms, 2,048 k-points, spin-polarised) to 9.6 min (66 atoms, 64 k-points, spin-polarised, cell with vacuum) on 16 vCPUs (Intel Xeon), summing to 24 min.", "Together these used 12 vCPU-hours.", "These runs were for 4 cuts of its faces together."]}}